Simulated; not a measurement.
{"material": "amorphous Hf₆₀Si₃₅Mg₅ oxide", "family": "amorphous high-κ oxides", "design": {"base": "Hf", "second": "Si", "second_percent": 35, "third": "Mg", "third_percent": 5, "fourth": null, "fourth_percent": 0, "nitrogen": 0}, "nominal_atomic_percent": {"Hf": 20.34, "Mg": 1.69, "O": 66.1, "Si": 11.86}, "method": "One cell of this glass, which learned potentials quenched from the melt and DFT then relaxed. One cell's values scatter about the glass's. Springs kept the hot anions from pairing. So fast a quench leaves more disorder than a real glass has, and the composition may really crystallise or unmix. VASP then calculated the cells in r²SCAN+rVV10 at one k-point, without spin. A cell counts as relaxed if no force is over 0.15 eV/Å. A learned potential proposes how the ions follow a strain or a field, and directions in which it slides are pinned. That can leave one cell's modulus a fifth too high. The moduli are Voigt's averages, an upper bound. Neighbours are counted within 1.32 times the cation's usual distance to its three nearest anions, and their means are over the cations. The mean bond length averages each kind of bond's median. The formation energy is from the elements' crystals and molecules, whose runs had their own cutoff and k-meshes, with no correction. The electrons' responses are plain r²SCAN's. The spectrum is of independent electrons on a finer mesh, with the empty bands raised by HSE06's shift. Tauc's line is fitted where α is 30,000 to 200,000 per cm, and no gap is given where it ends well below the cells' lowest transitions. The index is at 633 nm, from ε∞ in a finite field, with that spectrum's dispersion.", "check_against_measurements": {"summary": "Against measurements on dense films and bulk glasses of oxides and oxynitrides, this method's mean error, and its root-mean-square error in a change, were: density 1% low and 5% (45 cases); Young's modulus 18% low and 21% (29 cases); index 1% high and 3% (34 cases); dielectric constant κ 3% low and 37% (76 cases); Tauc gap 13% low and 23% (31 cases, and 1 with no value). Over amorphous materials of all sorts, they were 1% high and 2% for 50 bond lengths, and 1% high and 13% for 53 coordination numbers. No formation energy or thermal conductivity was compared.", "properties": {"density": {"bar": "met", "least_change_taken_as_resolved": "12%"}, "Young's modulus": {"bar": "missed, with an error in a change of 21% (23% among films), against a bar of 11% and 64% for predicting no change", "least_change_taken_as_resolved": "26%"}, "refractive index": {"bar": "missed, with an error in a change of 4.1% among films, against a bar of 3.5% and 19% for predicting no change", "least_change_taken_as_resolved": "7%"}, "dielectric constant κ": {"bar": "missed, with an error in a change of 37% (45% among films), against a bar of 15% and 90% for predicting no change", "least_change_taken_as_resolved": "57%"}, "Tauc gap": {"bar": "missed, with an error in a change of 23%, against a bar of 9% and 39% for predicting no change", "least_change_taken_as_resolved": "26%"}, "mean bond length": {"bar": "missed, with an error in a change of 2.7% among films, against a bar of 2% and 22% for predicting no change", "least_change_taken_as_resolved": "4%"}, "mean coordination number": {"bar": "missed, with an error in a change of 13% (15% among films), against a bar of 10% and 69% for predicting no change", "least_change_taken_as_resolved": "17%"}}}, "atoms_in_the_cell": {"Hf": 20, "Mg": 2, "O": 66, "Si": 12}, "density_g_per_cm3": 6.357, "youngs_modulus_gpa": 105.617, "mean_coordination": 5.265, "mean_bond_length_angstrom": 1.96, "formation_energy_ev_per_atom": -3.385, "static_dielectric_constant": 10.687, "refractive_index": 1.839, "tauc_gap_ev": 5.892, "bulk_modulus_gpa": 83.755, "shear_modulus_gpa": 40.942, "electronic_dielectric_constant": 3.305, "hse06_gap_between_levels_at_gamma_ev": 5.172, "failures": [], "structure_from_the_learned_potential": {"cubic_cell_side_angstrom": 10.969, "positions_angstrom": {"Hf": [[1.873, 9.002, 4.644], [3.519, 8.289, 7.834], [9.14, 3.745, 9.722], [2.804, 7.283, 2.247], [5.493, 10.24, 10.347], [9.501, 0.401, 5.107], [0.358, 8.961, 10.155], [4.303, 1.836, 1.092], [8.466, 0.557, 8.288], [8.255, 8.219, 3.352], [8.911, 10.808, 0.658], [5.793, 6.963, 0.953], [4.17, 4.419, 3.312], [0.076, 5.748, 3.249], [0.892, 1.228, 9.957], [1.311, 10.863, 6.932], [5.609, 2.293, 8.494], [1.516, 3.895, 0.758], [7.136, 2.799, 5.204], [9.781, 8.557, 6.761]], "Mg": [[8.027, 7.358, 9.283], [1.688, 1.572, 4.108]], "O": [[7.866, 2.361, 8.846], [1.855, 5.545, 2.101], [9.224, 9.372, 4.717], [9.811, 1.263, 1.716], [5.275, 1.386, 10.351], [6.576, 8.686, 8.922], [1.259, 10.325, 8.887], [1.196, 7.428, 3.618], [5.545, 4.215, 8.856], [1.103, 1.821, 8.023], [1.923, 5.213, 10.294], [2.6, 0.985, 2.437], [9.906, 0.529, 9.816], [8.726, 5.761, 10.313], [9.392, 4.606, 7.96], [5.734, 3.367, 1.562], [7.795, 10.109, 2.373], [5.657, 8.86, 0.824], [6.252, 0.139, 8.078], [2.37, 1.411, 6.023], [3.844, 8.31, 4.323], [8.554, 1.528, 6.438], [3.326, 3.561, 1.662], [0.608, 4.899, 4.962], [0.837, 10.747, 4.779], [5.449, 8.887, 6.449], [10.236, 10.762, 6.986], [7.982, 4.483, 5.728], [2.293, 3.993, 6.785], [7.178, 6.046, 7.833], [2.596, 3.31, 4.203], [4.615, 6.296, 2.487], [5.793, 0.861, 2.127], [0.687, 8.514, 6.225], [6.165, 6.387, 10.106], [7.65, 0.95, 4.158], [9.896, 9.171, 0.526], [10.93, 3.082, 10.376], [10.166, 5.76, 1.385], [9.875, 8.34, 8.809], [7.991, 9.716, 7.029], [1.169, 10.639, 0.442], [4.536, 6.591, 7.994], [2.362, 9.341, 2.471], [7.948, 7.521, 1.297], [9.374, 6.716, 3.667], [5.702, 3.617, 4.137], [5.704, 10.227, 4.185], [2.018, 7.601, 9.034], [4.15, 9.576, 9.031], [3.786, 10.736, 0.599], [8.35, 3.197, 2.909], [6.522, 7.808, 4.186], [5.892, 2.386, 6.565], [1.343, 7.656, 0.444], [8.139, 3.146, 0.374], [10.414, 1.93, 4.146], [7.386, 5.28, 1.629], [3.644, 2.168, 8.251], [7.516, 10.773, 10.263], [0.084, 3.579, 2.317], [3.25, 5.59, 4.77], [2.343, 2.169, 10.928], [2.855, 9.607, 6.424], [3.693, 7.007, 0.269], [9.115, 6.784, 6.452]], "Si": [[2.305, 6.752, 10.409], [2.449, 2.47, 7.265], [9.88, 2.52, 2.709], [6.67, 0.076, 3.171], [2.142, 4.503, 5.239], [5.337, 8.762, 4.757], [6.475, 9.556, 7.578], [7.305, 3.626, 1.642], [8.69, 6.082, 0.945], [8.448, 5.399, 6.934], [2.438, 10.639, 1.496], [5.755, 5.772, 8.647]]}}, "structure_relaxed_by_dft": {"cubic_cell_side_angstrom": 10.939, "positions_angstrom": {"Hf": [[1.869, 9.002, 4.615], [3.491, 8.264, 7.775], [9.11, 3.723, 9.695], [2.788, 7.27, 2.24], [5.473, 10.203, 10.318], [9.489, 0.39, 5.09], [0.366, 8.936, 10.128], [4.285, 1.849, 1.077], [8.441, 0.536, 8.256], [8.234, 8.202, 3.322], [8.905, 10.777, 0.642], [5.781, 6.928, 0.956], [4.159, 4.417, 3.306], [0.079, 5.728, 3.256], [0.898, 1.234, 9.927], [1.308, 10.83, 6.915], [5.6, 2.275, 8.466], [1.502, 3.892, 0.761], [7.114, 2.771, 5.194], [9.758, 8.53, 6.747]], "Mg": [[8.004, 7.346, 9.284], [1.681, 1.591, 4.1]], "O": [[7.834, 2.341, 8.826], [1.849, 5.529, 2.108], [9.208, 9.335, 4.7], [9.79, 1.253, 1.73], [5.265, 1.376, 10.315], [6.552, 8.66, 8.905], [1.265, 10.297, 8.862], [1.184, 7.412, 3.621], [5.525, 4.202, 8.818], [1.085, 1.823, 7.995], [1.906, 5.2, 10.261], [2.582, 1.004, 2.426], [9.882, 0.507, 9.785], [8.7, 5.725, 10.279], [9.379, 4.578, 7.936], [5.704, 3.376, 1.555], [7.773, 10.077, 2.347], [5.642, 8.831, 0.831], [6.232, 0.134, 8.049], [2.366, 1.415, 6.001], [3.828, 8.283, 4.283], [8.523, 1.518, 6.42], [3.303, 3.562, 1.665], [0.6, 4.898, 4.977], [0.808, 10.737, 4.762], [5.423, 8.839, 6.421], [10.195, 10.723, 6.978], [7.953, 4.459, 5.712], [2.302, 3.998, 6.794], [7.17, 6.036, 7.801], [2.585, 3.321, 4.202], [4.595, 6.279, 2.483], [5.771, 0.867, 2.114], [0.714, 8.541, 6.248], [6.159, 6.371, 10.073], [7.64, 0.938, 4.136], [9.89, 9.132, 0.551], [10.894, 3.064, 10.37], [10.168, 5.739, 1.363], [9.836, 8.323, 8.794], [7.961, 9.668, 6.997], [1.153, 10.618, 0.441], [4.518, 6.578, 7.967], [2.339, 9.33, 2.47], [7.936, 7.507, 1.27], [9.337, 6.688, 3.633], [5.695, 3.596, 4.115], [5.69, 10.192, 4.167], [1.999, 7.598, 9.013], [4.136, 9.54, 8.979], [3.767, 10.705, 0.591], [8.324, 3.193, 2.918], [6.51, 7.766, 4.165], [5.844, 2.343, 6.53], [1.356, 7.641, 0.464], [8.117, 3.131, 0.387], [10.38, 1.946, 4.157], [7.373, 5.275, 1.638], [3.626, 2.132, 8.247], [7.489, 10.728, 10.242], [0.082, 3.579, 2.327], [3.252, 5.598, 4.782], [2.349, 2.17, 10.891], [2.872, 9.614, 6.37], [3.697, 6.971, 0.261], [9.124, 6.751, 6.416]], "Si": [[2.303, 6.737, 10.377], [2.444, 2.466, 7.252], [9.852, 2.517, 2.717], [6.653, 0.073, 3.149], [2.141, 4.511, 5.25], [5.323, 8.722, 4.732], [6.442, 9.517, 7.551], [7.28, 3.622, 1.654], [8.683, 6.066, 0.94], [8.438, 5.379, 6.908], [2.422, 10.624, 1.492], [5.746, 5.76, 8.613]]}}, "run_times": ["melt and quench on the learned potential PET-MAD-S 1.6 (with VASP's single points, to correct its pressure), 6 runs (100 to 103 atoms): 5,166 to 7,482 s each on 4 vCPUs (AMD EPYC).", "r²SCAN+rVV10 relaxation in VASP, 6 runs (100 to 103 atoms): 341 to 962 s each on 16 vCPUs (AMD EPYC, Intel Xeon).", "r²SCAN response to a field in VASP, 4 runs (100 to 103 atoms): 939 to 3,522 s each on 16 vCPUs (AMD EPYC, Intel Xeon).", "r²SCAN+rVV10 force constants in VASP, 4 runs (100 to 103 atoms): 435 to 1,036 s each on 16 vCPUs (AMD EPYC, Intel Xeon).", "r²SCAN+rVV10 elastic constants in VASP, 6 runs (100 to 103 atoms): 742 to 2,308 s each on 16 vCPUs (AMD EPYC, Intel Xeon).", "HSE06 levels in VASP, 4 runs (100 to 103 atoms): 168 to 272 s each on 16 vCPUs (AMD EPYC).", "r²SCAN optical spectrum in VASP, 4 runs (100 to 103 atoms): 667 to 749 s each on 16 vCPUs (AMD EPYC, Intel Xeon)."]}